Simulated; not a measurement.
{"formula": "Ba2SbO4", "space_group": "I4/mmm", "property": "Bader charges", "method": {"name": "r²SCAN, with Bader's analysis of the density", "program": "our DFT code", "known_error": "In our tests on over 100 crystals, our DFT code's and VASP's mean charges of an element differed by 0.01 e in the median, and by about 0.3 e at most, in perchlorates, where our DFT code's match a calculation with all the electrons."}, "notes": ["Sites are numbered by element in the order of the structure's list, and are given only where an element's atoms differ by 0.05 e or more.", "A Bader charge is not an oxidation state: in a salt it's usually smaller, and in an alloy it also counts how the atoms share the space.", "Our own script averages the atoms' charges, and gives any maximum of the density on a bond between two like atoms of a non-metal or metalloid to those atoms.", "Electrons between the atoms, as in an electride, count as an atom's unless the density has a maximum there.", "The values leave out spin–orbit coupling."], "caution": "The crystal's structure or ground state is in some doubt; see the notes after the results.", "values": {"mean_charges_e": {"Ba": 1.56, "Sb": 2.38, "O": -1.37}, "charges_of_unlike_sites_e": {"O1": -1.35, "O2": -1.4}, "mean_basin_volumes_Å3": {"Ba": 24.4, "Sb": 11.6, "O": 15.1}}, "structure": {"cell": {"a": 4.235, "c": 13.453}, "sites": [["Ba", "4e", 0, 0, 0.3533], ["Sb", "2a", 0, 0, 0], ["O", "4c", 0, 0.5, 0], ["O", "4e", 0, 0, 0.1602]], "relaxed_in": "r²SCAN", "starting_structure": "a calculated one from the Alexandria database"}, "ground_state": {"method": "r²SCAN", "program": "our DFT code", "energy_above_hull_meV_per_atom": 115, "magnetic_order": "none"}, "notes_on_the_results": {"notes": ["The remaining notes are on the crystal's structure and ground state.", "By the formula's charges, its Sb has a partly filled s shell, so in the real crystal those ions may split into two valences and open a gap. In our tests BaBiO₃, SrBiO₃ and BiO₂ were metals with one Bi site, but had gaps in lower forms with two."]}, "run_times": {"this_property": ["Our DFT code, r²SCAN single point with Bader charges (7 atoms, 800 k-points): 24 s on 4 vCPUs (Intel Xeon)."]}}